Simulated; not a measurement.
{"formula": "Hf3Ru2Ag", "space_group": "P4/mmm", "property": "electric field gradients and quadrupole couplings", "method": {"name": "r²SCAN", "program": "dft", "known_error": "In our tests on 74 crystals, 83 quadrupole couplings of various elements lay typically 10% from the measured ones, and within 25% four times in five, though small ones can be far off."}, "notes": ["The gradients are for atoms at rest. Vzz is the tensor's principal value of largest size. A coupling is the size of eQVzz/h, for the isotope's tabulated quadrupole moment Q (Stone, IAEA, INDC(NDS)-0833, 2021). A site's number counts its element's sites in the structure's order.", "Spin–orbit coupling is left out, which can move the gradients at and beside Hf. In our tests it moved some heavy elements' by next to nothing, and Bi's in Bi₂Se₃ by over half."], "caution": "Some of these results are doubtful; see the notes after them.", "values": {"sites": {"Hf1": {"Vzz_1e21_V_per_m2": -2.44, "asymmetry": 0.0, "Vzz_axis": "along c", "isotope": "177Hf", "quadrupole_coupling_size_MHz": 199, "highest_NQR_line_MHz": 42.6}, "Hf2": {"Vzz_1e21_V_per_m2": 1.16, "asymmetry": 0.0, "Vzz_axis": "along c", "isotope": "177Hf", "quadrupole_coupling_size_MHz": 94.5, "highest_NQR_line_MHz": 20.2}, "Ru": {"Vzz_1e21_V_per_m2": -0.66, "asymmetry": 0.0, "isotope": "101Ru", "quadrupole_coupling_size_MHz": 7.3, "highest_NQR_line_MHz": 2.19}, "Ag": {"Vzz_1e21_V_per_m2": 3.33, "asymmetry": 0.0}}}, "structure": {"cell": {"a": 3.217, "c": 10.321}, "sites": [["Hf", "1a", 0, 0, 0], ["Hf", "2g", 0, 0, 0.3148], ["Ru", "2h", 0.5, 0.5, 0.1598], ["Ag", "1d", 0.5, 0.5, 0.5]], "relaxed_in": "r²SCAN", "starting_structure": "a calculated one from the Alexandria database"}, "ground_state": {"method": "r²SCAN", "program": "dft", "energy_above_hull_meV_per_atom": 78, "magnetic_order": "none"}, "notes_on_the_results": {"notes": ["At Ru and Ag, a coarser mesh of k-points may change the gradient by up to a quarter, or by 0.04 × 10²¹ V/m² where it is small."]}, "run_times": {"this_property": ["r²SCAN single point with electric field gradients (6 atoms, 3,888 k-points): 21 s on 16 vCPUs (AMD EPYC).", "r²SCAN single point with electric field gradients (6 atoms, 1,800 k-points): 35 s on 4 vCPUs (AMD EPYC).", "Together these used 7.9 vCPU-minutes."]}}